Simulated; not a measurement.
{"formula": "KCdRhF6", "space_group": "Imma", "property": "refractive index and optical absorption", "method": {"name": "r²SCAN by independent particles, moved to HSE06's gap, without excitons, local fields, phonons or spin–orbit coupling", "program": "dft"}, "notes": ["If this gap lies between the filled and the empty d levels of Rh, excitations within that shell can absorb light far below it.", "The onsets share the error of HSE06's gap. In our tests on 13 compounds of Ru, Rh or Os without moments, to which it gave under 2.3 eV, HSE06's gap was always wider than the measured one, by 0.35 eV on average.", "The remaining notes are on the crystal's structure and ground state.", "In our tests on compounds of Rh, Ir, Pd, Pt or Au with oxygen or a halogen, the gap in r²SCAN was typically 30 to 50% narrower than HSE06's, which may itself be too wide."], "caution": "Some of these results are doubtful; see the notes after them.", "structure": {"cell": {"a": 7.461, "b": 7.525, "c": 10.837}, "sites": [["K", "4e", 0, 0.25, 0.602], ["Cd", "4c", 0.25, 0.25, 0.25], ["Rh", "4a", 0, 0, 0], ["F", "4e", 0, 0.25, 0.3531], ["F", "4e", 0, 0.25, 0.9429], ["F", "16j", 0.1933, 0.023, 0.1233]], "relaxed_in": "r²SCAN", "starting_structure": "a calculated one from the Alexandria database"}, "values": {"refractive_index_at_long_wavelengths": 1.55, "electronic_permittivity": 2.41, "refractive_index_at_589_nm": 1.58, "refractive_index_at_589_nm_by_polarisation": {"along a": 1.55, "along b": 1.64, "along c": 1.55}, "birefringence_at_long_wavelengths": 0.065, "birefringence_at_589_nm": 0.095, "abbe_number": 26, "onset_of_direct_absorption_at_1_per_μm_eV": 3.65, "onset_above_band_gap_eV": 0.21, "onset_of_direct_absorption_at_10_per_μm_eV": 3.97, "direct_absorption_at_589_nm_per_μm": 0, "efficiency_of_an_ideal_solar_cell_0.5_μm_thick_by_direct_absorption_percent": 0.7}, "ground_state": {"method": "r²SCAN", "program": "dft", "energy_above_hull_meV_per_atom": 60, "magnetic_order": "none"}, "notes_on_the_results": {"notes": ["The shift to HSE06's gap, of 1.83 eV, is probably set by d or f levels. It would then be false for the other transitions, and this spectrum far from the real one.", "Every transition is moved up by 1.83 eV, which makes the least direct gap 3.44 eV, as in HSE06. That is also its band gap.", "The transition across r²SCAN's least direct gap, at Γ, is forbidden or nearly so: its Kane energy 2|p|²/m is under 0.01 eV. No transition at that point up to 3.0 eV higher has a mean Kane energy of 1 eV.", "Some polarisation reaches 1 per μm at 3.63 eV, and at 4.65 eV all of them do, a spread of 1.02 eV. By axis, it is first reached at 4.65 eV along a, 3.63 eV along b and 4.62 eV along c.", "Up to 10 eV, the mean ε₂, smoothed by 0.1 eV, has peaks of 1.1 at 4.1 eV, 1.4 at 7.4 eV and 3.0 at 8.7 eV.", "The shift exceeds the gap that it corrects, so the strength of the absorption near the edge is uncertain."], "on_the_method": {"known_error": "In our test on pyrite, in which so large a shift was set by d levels, this method put the edge of absorption over 1 eV too high."}}, "run_times": {"this_property": ["HSE06 single point with band energies (18 atoms, 3×3×3 k-mesh, bands at 7 k-points): 12 s on 16 vCPUs (AMD EPYC).", "r²SCAN single point with independent-particle optics (18 atoms, 72 k-points, 36-point k-mesh for the optics, 160 bands, k·p interpolation between the k-points): 92 s on 4 vCPUs (Intel Xeon).", "r²SCAN single point with independent-particle optics (18 atoms, 72 k-points, 1 k-point for the optics, 38 empty bands): 28 s on 4 vCPUs (Intel Xeon).", "Together these used 11 vCPU-minutes."]}}